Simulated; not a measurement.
{"formula": "Na3BiO(OH)4·2H2O", "space_group": "P-1", "property": "orbital make-up of the electronic states", "method": {"name": "r²SCAN+rVV10, with Löwdin's projections of the states", "program": "our DFT code", "known_error": "In our tests on 61 crystals, our DFT code and VASP agreed within 0.05 eV on a centre and 1 point on a share nine times in ten, but another choice of orbitals often changes a share by 10 to 60% of itself, and typically moves a centre by 0.1 eV, or by 0.3 for an early metal's d and 0.7 for a metal's p."}, "notes": ["Our DFT code projects the states on free atoms' orbitals, made orthogonal by Löwdin's method, and our own script averages over energy, so counts and shares are approximate.", "A shell's centre is the mean energy of the middle 80% of its filled states, over all its element's atoms, and its marks are the means around their 10% and 90% points. Its count includes its share of the bonds, so a formally empty shell has one too.", "What a shell has below the lowest energy that is counted, as in the 2s bands of N, O and F, is left out, so its count can be short.", "Energies are from the valence-band top, and states are counted down to −12 eV, or −17 for Bi 6s. A shell may have gaps between its marks, so its centre is a mean and needn't be a level. Weight in a distant band can pull a mark far out, and the centre too.", "The shares of the highest filled and the lowest empty state are means over any states that are degenerate with them. Those within 0.3 eV can differ, since a flatter band nearby can outweigh that state.", "The rest of the states lies in shells that aren't named, such as most elements' outer s, or in no orbital, as between the atoms. Most metals' empty p shells aren't projected on, so their neighbours' counts and shares take in part of that weight.", "These states are calculated without spin–orbit coupling, which would split Bi 6p.", "The remaining notes are on the crystal's structure and ground state.", "Without spin–orbit coupling, a wide gap in r²SCAN+rVV10 of an oxide of Bi is typically within about 10% of the measured edge of absorption.", "With spin–orbit coupling a gap in r²SCAN+rVV10 is usually too narrow, so it needn't be nearer the real one than the gap without."], "structure": {"cell": {"a": 6.748, "b": 7.412, "c": 8.024, "alpha": 89.28, "beta": 92.54, "gamma": 64.21}, "sites": [["Na", "2i", 0.0502, 0.1243, 0.3705], ["Na", "2i", 0.2069, 0.3846, 0.633], ["Na", "2i", 0.3075, 0.6384, 0.3584], ["Bi", "2i", 0.4643, 0.8891, 0.6796], ["O", "2i", 0.0886, 0.1228, 0.6565], ["O", "2i", 0.1297, 0.1111, 0.084], ["O", "2i", 0.1808, 0.3794, 0.3502], ["O", "2i", 0.255, 0.701, 0.0655], ["O", "2i", 0.2569, 0.3805, 0.924], ["O", "2i", 0.3305, 0.6419, 0.6597], ["O", "2i", 0.431, 0.8774, 0.4218], ["H", "2i", 0.027, 0.8236, 0.9642], ["H", "2i", 0.0491, 0.1481, 0.7712], ["H", "2i", 0.1273, 0.4127, 0.2351], ["H", "2i", 0.1825, 0.9645, 0.0751], ["H", "2i", 0.2482, 0.496, 0.9931], ["H", "2i", 0.2218, 0.2873, 0.9894], ["H", "2i", 0.3224, 0.618, 0.7776], ["H", "2i", 0.404, 0.6838, 0.0514]], "relaxed_in": "r²SCAN+rVV10", "starting_structure": "a calculated one from the Materials Project"}, "values": {"filled_shells": {"Bi 6s": {"electrons_per_atom": 1.7, "centre_eV": -7.88, "lower_mark_eV": -9.3, "upper_mark_eV": -0.5}, "Bi 6p": {"electrons_per_atom": 1.5, "centre_eV": -2.83, "lower_mark_eV": -5.3, "upper_mark_eV": -0.4}, "O 2p": {"electrons_per_atom": 5.1, "centre_eV": -2.68, "lower_mark_eV": -6.5, "upper_mark_eV": -0.8}, "H 1s": {"electrons_per_atom": 0.3, "centre_eV": -6.3, "lower_mark_eV": -8.1, "upper_mark_eV": -4.0}}, "shares_within_0.3_eV_of_the_valence_band_top_percent": {"O 2p": 75, "Bi 6s": 12, "Bi 6p": 10, "the rest": 3}, "shares_within_0.3_eV_of_the_conduction_band_bottom_percent": {"Bi 6p": 41, "O 2p": 15, "H 1s": 11, "Bi 6s": 3, "the rest": 29}, "shares_of_the_highest_filled_state_percent": {"O 2p": 73, "Bi 6p": 14, "Bi 6s": 12, "the rest": 2}, "shares_of_the_lowest_empty_state_percent": {"Bi 6p": 41, "O 2p": 14, "H 1s": 10, "Bi 6s": 3, "the rest": 32}}, "ground_state": {"method": "r²SCAN+rVV10", "program": "our DFT code", "energy_above_hull_meV_per_atom": 0, "magnetic_order": "none"}, "run_times": {"this_property": ["Our DFT code, r²SCAN+rVV10 single point with density of states (38 atoms, 48 k-points, 567-point k-mesh for the density of states): 79 s on 16 vCPUs (AMD EPYC)."]}}